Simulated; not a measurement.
{"formula": "ZnO", "crystal": "ZnO", "space_group": "P6_3mc", "property": "how much a point defect lowers the lattice thermal conductivity", "of": {"defect": "Co on Zn's site", "site": "2b (0.3333, 0.6667, -0.0003)", "charge": 0, "unpaired_electrons": 3, "guest's_distance_from_that_site_in_r²SCAN_Å": 0.01, "masses_amu": {"Co": 58.9, "Zn": 65.4}, "1e20_per_cm3_as_percent_of_the_atoms": 0.12}, "series": ["Defects on Zn's site in ZnO, at a charge of 0, as scatterers of heat", "Co on Zn's site in ZnO, at each charge, as a scatterer of heat", "Co on Zn's site in different crystals, at a charge of 0, as a scatterer of heat"], "method": {"programs": "VASP 6.6.1 for the forces, phono3py 4.13 for three-phonon scattering and the Boltzmann equation, FourPhonon 1.3 for four-phonon scattering, and our own scripts for the sum over the three lowest branches, isotope scattering (by Tamura's formula), relaxations, force constants and T-matrix", "steps": ["The defect's spin and starting structure were taken from a separate search of ours in VASP, among several structures. By that search's energies in r²SCAN, set against HSE06's band edges, this is its stable charge for Fermi levels from 1.44 to 2.54 eV above the valence-band top, in a gap of 2.54 eV.", "It was relaxed in r²SCAN in supercells of 72 and 192 sites, and from r²SCAN's structure in HSE06 and in PBEsol in 72, each at that method's own lattice constants, with its spin held. Since one k-point can distort a defect in the small supercell, r²SCAN relaxed it there with 3 symmetric ones, and the force that one alone then leaves was taken out of the other two methods' relaxations. Its distances and stretching constants are given for the large supercell in r²SCAN, and for the small one in the other two. ", "In each of those, force constants were calculated for the guest and its first neighbours, and for any far-moved or spin-bearing atoms and their neighbours, by moves of ±0.02 Å, with symmetry used for equivalent atoms. In r²SCAN's small supercell that was done for the nearest 18 atoms, out to about the second neighbours, and every method takes the outer ones' part from there. HSE06 and PBEsol take the change from the small supercell to the large one from r²SCAN. Further out, to about 9 Å, the change in the force constants comes from the defect's strain and the pure crystal's third-order constants.", "Each phonon's rate of scattering is the T-matrix's, which holds to all orders for one defect in an endless crystal (after Mingo and others, 2010). It's averaged over the defect's orientations, multiplied by the concentration, and added to the phonon's other rates. A rate that is given for a frequency is a weighted mean over the phonons within about 12% of it, each scaled to it as the fourth power (or within about 20% and as the square, for the pure crystal's). So near a sharp resonance it can be far from the rate at that very frequency. Mass and bonds interfere, so their separate parts don't add up to the whole. A resonance here is a frequency at which one scattering channel's phase shift rises through an odd multiple of π/2, where that channel scatters as strongly as it can. It may be sharp or very broad, and is counted only if the shift goes on by at least 0.1π before it falls back. The shifts are found with the crystal's spectrum smoothed over about 0.2% of its highest frequency, so a resonance that needs a sharper feature of that spectrum, such as a flat band's edge, isn't counted. In 200 tests on coarser grids of frequencies and wavevectors, 96% gave the same result within 3%. In the others the lowest resonance moved by up to 60%, or was found on only one grid.", "The pure crystal was relaxed in each method, at 0 K and with no thermal expansion. HSE06's was relaxed in r²SCAN with the hybrid's change in the forces and stress added, as found in a supercell of 72 atoms.", "Its harmonic force constants come from moving each atom by ±0.02 Å, in r²SCAN in a supercell of 192 atoms. HSE06's and PBEsol's are those, plus the method's own difference from r²SCAN in 72 atoms. Each supercell has one k-point, away from Γ, and a cutoff of 420 eV. The dipoles' long-range part has VASP's Born charges in PBEsol, and the electronic permittivity in r²SCAN from our DFT code. It's multiplied by 1.09 in HSE06 and 0.88 in PBEsol, as fitted to their distant force constants.", "Its third- and fourth-order constants were fitted to the forces in small, randomly shaken supercells, in r²SCAN and in PBEsol. HSE06 has no fit of its own. It takes r²SCAN's, with the third order multiplied by 0.94, the ratio of the two methods' cubic forces in one shaken supercell.", "The conductivity is the lattice's alone, with three-phonon, four-phonon and natural isotope scattering, and is a mean over directions unless one is named. Relaxation times were summed over a mesh of 10,625 wavevectors, except in the three lowest branches, which our own script summed over 6,000 distinct ones that crowd towards Γ. There the three- and four-phonon rates are interpolated, with the three-phonon ones near Γ calculated on meshes two and four times as fine. For longer waves than were calculated, both are taken to fall as the square of the frequency. What the full solution of the Boltzmann equation adds to the relaxation times' result was taken from a mesh of 2,025 wavevectors, and the tunnelling between branches was added."], "known_error": "This method missed our pass mark against measurements at 300 K. For 11 impurities that give few free carriers, r²SCAN's added thermal resistivity is typically off by a factor of 1.6, either way, where the mark was 1.5. The worst three are off by 2.5 to 3, and the conductivity itself typically by 22%. Of 21 pairs of their samples that differ clearly, 15 are in the right order. A twelfth impurity gave no result. No oxide is in that check. The change in the force constants is cut off beyond the nearest atoms, in every method alike. Against r²SCAN's own forces for a frozen sound wave, on ten dopants, that put the bonds' part of the scattering off by about 10% in the middle of the acoustic band, and by a typical factor of 1.5 (2.7 at worst) at the lowest frequencies tested, either way. Against published calculations of 12 defects, r²SCAN's added resistivity is within 40% for nine. For three shallow dopants it's about two to four times smaller than theirs, which we haven't explained."}, "results": {"r²SCAN": {"mean_conductivity_at_300_K_W_per_m_K": {"pure": 45.6, "1e17 per cm³": 45.6, "1e18 per cm³": 45.6, "1e19 per cm³": 45.6, "1e20 per cm³": 45.2, "1e21 per cm³": 42.0}, "defects_per_cm3_that_lower_it_by": {"a tenth": "over 1e21", "half": "over 1e21"}, "with_1e20_defects_per_cm3": {"fall_at_300_K_percent": 0.89, "added_thermal_resistivity_at_300_K_m_K_per_kW": 0.2, "conductivity_at_300_K_with_part_of_the_scattering_W_per_m_K": {"the change of mass alone": 45.4, "the change of the bonds alone": 45.2}, "other_conductivities_W_per_m_K": {"across c, at 300 K": {"pure": 44.1, "with_defects": 43.7}, "along c, at 300 K": {"pure": 48.6, "with_defects": 48.2}, "at 200 K": {"pure": 77.9, "with_defects": 76.7}, "at 400 K": {"pure": 31.5, "with_defects": 31.3}, "at 600 K": {"pure": 18.9, "with_defects": 18.8}, "with boundaries that limit free paths to 20 nm, at 300 K": {"pure": 11.0, "with_defects": 11.0}, "with boundaries that limit free paths to 100 nm, at 300 K": {"pure": 22.2, "with_defects": 22.0}, "with boundaries that limit free paths to 1000 nm, at 300 K": {"pure": 36.3, "with_defects": 36.0}}, "below_which_half_of_the_heat_is_carried_by_relaxation_times_at_300_K": {"frequency_THz": {"pure": 2.4}, "free_path_nm": {"pure": 98}}, "mean_scattering_rates_of_phonons_at_300_K_per_ns": {"1.5 THz": {"by_the_defects": 0.08, "by_their_mass_alone": 0.0095, "by_their_bonds_alone": 0.071, "in_the_pure_crystal": 14}, "2 THz": {"by_the_defects": 0.23, "by_their_mass_alone": 0.034, "by_their_bonds_alone": 0.2, "in_the_pure_crystal": 22}, "3 THz": {"by_the_defects": 1.2, "by_their_mass_alone": 0.48, "by_their_bonds_alone": 1.3, "in_the_pure_crystal": 72}, "4 THz": {"by_the_defects": 1.3, "by_their_mass_alone": 0.83, "by_their_bonds_alone": 1.2, "in_the_pure_crystal": 120}}}, "lowest_resonance": "none up to 5.8 THz, below which over 90% of the pure crystal's heat is carried", "the_guest's_neighbours": [{"to": "3 O", "distance_Å": 1.97, "stretching_constant_eV_per_Å2": 6.2}, {"to": "1 O", "distance_Å": 1.98, "stretching_constant_eV_per_Å2": 5.6}], "Zn's_neighbours_in_the_pure_crystal": [{"to": "3 O", "distance_Å": 1.97, "stretching_constant_eV_per_Å2": 6.0}, {"to": "1 O", "distance_Å": 1.98, "stretching_constant_eV_per_Å2": 5.6}], "principal_stiffnesses_against_moving_that_atom_alone_eV_per_Å2": {"Co": [10.9, 11.7, 11.7], "Zn in the pure crystal": [10.8, 11.5, 11.5]}}, "HSE06": {"mean_conductivity_at_300_K_W_per_m_K": {"pure": 51.5, "1e17 per cm³": 51.5, "1e18 per cm³": 51.5, "1e19 per cm³": 51.5, "1e20 per cm³": 51.2, "1e21 per cm³": 48.6}, "defects_per_cm3_that_lower_it_by": {"a tenth": "over 1e21", "half": "over 1e21"}, "with_1e20_defects_per_cm3": {"fall_at_300_K_percent": 0.62, "added_thermal_resistivity_at_300_K_m_K_per_kW": 0.12, "conductivity_at_300_K_with_part_of_the_scattering_W_per_m_K": {"the change of mass alone": 51.4, "the change of the bonds alone": 51.4}, "other_conductivities_W_per_m_K": {"across c, at 300 K": {"pure": 50.4, "with_defects": 50.1}, "along c, at 300 K": {"pure": 53.7, "with_defects": 53.4}, "at 200 K": {"pure": 88.8, "with_defects": 87.9}, "at 400 K": {"pure": 35.4, "with_defects": 35.3}, "at 600 K": {"pure": 21.1, "with_defects": 21.0}, "with boundaries that limit free paths to 20 nm, at 300 K": {"pure": 11.0, "with_defects": 11.0}, "with boundaries that limit free paths to 100 nm, at 300 K": {"pure": 22.6, "with_defects": 22.5}, "with boundaries that limit free paths to 1000 nm, at 300 K": {"pure": 39.1, "with_defects": 38.9}}, "below_which_half_of_the_heat_is_carried_by_relaxation_times_at_300_K": {"frequency_THz": {"pure": 2.3}, "free_path_nm": {"pure": 140}}, "mean_scattering_rates_of_phonons_at_300_K_per_ns": {"1.5 THz": {"by_the_defects": 0.031, "by_their_mass_alone": 0.0083, "by_their_bonds_alone": 0.022, "in_the_pure_crystal": 11}, "2 THz": {"by_the_defects": 0.09, "by_their_mass_alone": 0.029, "by_their_bonds_alone": 0.057, "in_the_pure_crystal": 18}, "3 THz": {"by_the_defects": 0.76, "by_their_mass_alone": 0.38, "by_their_bonds_alone": 0.39, "in_the_pure_crystal": 66}, "4 THz": {"by_the_defects": 1.6, "by_their_mass_alone": 0.82, "by_their_bonds_alone": 0.4, "in_the_pure_crystal": 130}}}, "lowest_resonance": "none up to 5.7 THz, below which over 90% of the pure crystal's heat is carried", "the_guest's_neighbours": [{"to": "3 O", "distance_Å": 1.98, "stretching_constant_eV_per_Å2": 6.0}, {"to": "1 O", "distance_Å": 2.0, "stretching_constant_eV_per_Å2": 5.7}], "Zn's_neighbours_in_the_pure_crystal": [{"to": "3 O", "distance_Å": 1.98, "stretching_constant_eV_per_Å2": 5.6}, {"to": "1 O", "distance_Å": 1.99, "stretching_constant_eV_per_Å2": 5.2}], "principal_stiffnesses_against_moving_that_atom_alone_eV_per_Å2": {"Co": [11.6, 12.3, 12.3], "Zn in the pure crystal": [10.6, 11.4, 11.4]}}, "PBEsol": {"mean_conductivity_at_300_K_W_per_m_K": {"pure": 44.0, "1e17 per cm³": 44.0, "1e18 per cm³": 43.9, "1e19 per cm³": 43.8, "1e20 per cm³": 42.5, "1e21 per cm³": 34.5}, "defects_per_cm3_that_lower_it_by": {"a tenth": 3.6e+20, "half": "over 1e21"}, "with_1e20_defects_per_cm3": {"fall_at_300_K_percent": 3.2, "added_thermal_resistivity_at_300_K_m_K_per_kW": 0.75, "conductivity_at_300_K_with_part_of_the_scattering_W_per_m_K": {"the change of mass alone": 43.8, "the change of the bonds alone": 42.6}, "other_conductivities_W_per_m_K": {"across c, at 300 K": {"pure": 42.8, "with_defects": 41.3}, "along c, at 300 K": {"pure": 46.3, "with_defects": 45.0}, "at 200 K": {"pure": 75.2, "with_defects": 71.3}, "at 400 K": {"pure": 30.4, "with_defects": 29.7}, "at 600 K": {"pure": 17.9, "with_defects": 17.7}, "with boundaries that limit free paths to 20 nm, at 300 K": {"pure": 10.4, "with_defects": 10.2}, "with boundaries that limit free paths to 100 nm, at 300 K": {"pure": 20.8, "with_defects": 20.2}, "with boundaries that limit free paths to 1000 nm, at 300 K": {"pure": 34.5, "with_defects": 33.3}}, "below_which_half_of_the_heat_is_carried_by_relaxation_times_at_300_K": {"frequency_THz": {"pure": 2.2}, "free_path_nm": {"pure": 110}}, "mean_scattering_rates_of_phonons_at_300_K_per_ns": {"1.5 THz": {"by_the_defects": 0.22, "by_their_mass_alone": 0.01, "by_their_bonds_alone": 0.2, "in_the_pure_crystal": 13}, "2 THz": {"by_the_defects": 0.84, "by_their_mass_alone": 0.038, "by_their_bonds_alone": 0.78, "in_the_pure_crystal": 22}, "3 THz": {"by_the_defects": 6.6, "by_their_mass_alone": 0.52, "by_their_bonds_alone": 6.4, "in_the_pure_crystal": 77}, "4 THz": {"by_the_defects": 6.2, "by_their_mass_alone": 0.86, "by_their_bonds_alone": 7.6, "in_the_pure_crystal": 120}}}, "lowest_resonance": "none up to 5.6 THz, below which over 90% of the pure crystal's heat is carried", "the_guest's_neighbours": [{"to": "4 O", "distance_Å": 1.96, "stretching_constant_eV_per_Å2": 5.9}], "Zn's_neighbours_in_the_pure_crystal": [{"to": "4 O", "distance_Å": 1.97, "stretching_constant_eV_per_Å2": 5.6}], "principal_stiffnesses_against_moving_that_atom_alone_eV_per_Å2": {"Co": [10.5, 10.8, 10.8], "Zn in the pure crystal": [10.4, 10.9, 10.9]}}}, "agreement": "At 300 K, 1e20 of these defects per cm³ lower the mean conductivity by 0.89% in r²SCAN, 0.62% in HSE06 and 3.2% in PBEsol. So the methods disagree on the added resistivity, whose largest value is 6.22 times the smallest. Beside that of the Zn that it replaces, the guest's mean stiffness is 1% higher in r²SCAN, 8% higher in HSE06 and the same in PBEsol. In r²SCAN and PBEsol the change of the bonds alone scatters more than that of mass; in HSE06 the changes of mass and of the bonds scatter about equally. None of them has a resonance in the range that was searched.", "structure": {"host": {"cell_in_Å": {"r²SCAN": {"a": 3.241, "c": 5.22}, "HSE06": {"a": 3.255, "c": 5.244}, "PBEsol": {"a": 3.236, "c": 5.225}}, "sites_in_r²SCAN": [["Zn", "2b", 0.3333, 0.6667, -0.0003], ["O", "2b", 0.3333, 0.6667, 0.3793]], "starting_structure": "a measured one from the Crystallography Open Database"}, "the_guest's_place_in_r²SCAN_as_fractions_of_the_cell": [0.333, 0.667, 0.999], "nearby_atoms_in_r²SCAN_in_Å_from_the_guest_with_x_along_a_and_y_in_the_plane_of_a_and_b": [["Co", 0.0, 0.0, 0.0], ["O", 1.62, -0.94, -0.62], ["O", 0.0, 1.87, -0.62], ["O", -1.62, -0.94, -0.62], ["O", 0.0, 0.0, 1.98], ["Zn", 1.62, -0.94, 2.61], ["Zn", 1.62, -0.94, -2.6], ["Zn", 0.0, 1.87, 2.61], ["Zn", 0.0, 1.87, -2.6], ["Zn", -1.62, -0.94, 2.61], ["Zn", -1.62, -0.94, -2.6], ["O", 0.0, 0.0, -3.23], ["Zn", -1.62, 2.81, 0.01], ["Zn", 1.62, -2.81, 0.01], ["Zn", 3.24, 0.0, 0.01], ["Zn", 1.62, 2.81, 0.01], ["Zn", -3.24, 0.0, 0.01], ["Zn", -1.62, -2.81, 0.01]]}, "notes": {"on all the methods": ["These values are for this defect alone, spread at random, with no clusters or precipitates. The higher concentrations may be far more than the crystal can dissolve.", "Scattering by the defect's spin, or by its hopping between equivalent distortions, is left out.", "Spin–orbit coupling is left out.", "In r²SCAN, the added resistivity at 1e20 per cm³ changes by 3.2% without the finest mesh of wavevectors, by relaxation times, and by 22% if the second neighbours' own force constants come from the strain alone. So the change in the bonds reaches far, and some of it probably lies beyond the atoms that were moved.", "The pure crystal's own force constants and scattering rates were calculated once beforehand, in 715 core-hours, which the runs below leave out."], "on PBEsol": ["Its highest filled level lies only 0.27 eV below the lowest empty one of that spin. The force constants are sensitive to that gap, and phonons may also scatter by exciting the electrons, which is left out."]}, "run_times": ["r²SCAN relaxation in VASP, 2 runs (72 to 192 atoms): 2,047 to 7,587 s each on 32 vCPUs (AMD EPYC).", "r²SCAN relaxation in VASP (72 atoms): 642 s on 16 vCPUs (AMD EPYC).", "r²SCAN force constants in VASP, 7 runs (72 atoms): 1,436 to 2,532 s each on 16 vCPUs (AMD EPYC, Intel Xeon).", "the change in the force constants, and the supercell's stability, 8 runs: 1 to 2 s each on 4 vCPUs (AMD EPYC).", "r²SCAN force constants in VASP, 3 runs (192 atoms): 9,218 to 11,688 s each on 32 vCPUs (AMD EPYC, Intel Xeon).", "the T-matrix, and the Boltzmann equation in phono3py, 3 runs: 183 to 199 s each on 16 vCPUs (Intel Xeon).", "the scattering's phase shifts, for any resonances, 3 runs: 64 to 77 s each on 16 vCPUs (Intel Xeon).", "HSE06 relaxation in VASP (72 atoms): 1,218 s on 32 vCPUs (AMD EPYC).", "HSE06 single point, with the orbitals' phases, in VASP (72 atoms): 1,288 s on 32 vCPUs (AMD EPYC).", "HSE06 force constants in VASP, 3 runs (72 atoms): 3,362 to 7,535 s each on 32 vCPUs (AMD EPYC).", "PBEsol relaxation in VASP (72 atoms): 507 s on 16 vCPUs (AMD EPYC).", "PBEsol force constants in VASP (72 atoms): 2,343 s on 16 vCPUs (AMD EPYC)."]}